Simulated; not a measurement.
{"formula": "Ag5AuTe6", "space_group": "P-1", "property": "Mössbauer parameters", "of": {"nucleus": "197Au"}, "method": {"name": "r²SCAN+rVV10", "program": "dft", "known_error": "Those of linear gold(I) were 11 to 38% too small, and those of square-planar gold(III) up to 1.9 mm/s off, most of all where the measured one is near zero."}, "notes": ["Spin–orbit coupling is left out, which can move the gradients at and beside Au and Te. In our tests it moved some heavy elements' by next to nothing, and Bi's in Bi₂Se₃ by over half."], "structure": {"cell": {"a": 7.56, "b": 6.881, "c": 7.021, "alpha": 70.91, "beta": 64.8, "gamma": 81.5}, "sites": [["Ag", "1a", 0, 0, 0], ["Ag", "2i", 0.3341, 0.4957, 0.8324], ["Ag", "2i", 0.3233, 0.0002, 0.3311], ["Au", "1g", 0, 0.5, 0.5], ["Te", "2i", 0.0651, 0.7419, 0.7005], ["Te", "2i", 0.2623, 0.2479, 0.6221], ["Te", "2i", 0.4013, 0.7566, 1.0328]], "relaxed_in": "r²SCAN+rVV10", "starting_structure": "a calculated one from the Alexandria database"}, "values": {"sites": {"Au": {"isomer_shift_mm_per_s": null, "quadrupole_splitting_mm_per_s": 2.6, "Vzz_1e21_V_per_m2": 23.7, "asymmetry": 0.47, "Vzz_axis": "at 90° to its shortest bond (to Te)"}}}, "ground_state": {"method": "r²SCAN+rVV10", "program": "dft", "energy_above_hull_meV_per_atom": 45, "magnetic_order": "none"}, "notes_on_the_results": {"notes": ["The parameters are for atoms at rest. Velocities are for the γ ray of 77.3 keV. The splitting has the sign of eQVzz, for the ground level's tabulated quadrupole moment Q of +547 mb (Stone, IAEA, INDC(NDS)-0833, 2021).", "At Au the isomer shift comes out as +2.06 mm/s.", "By Löwdin's projections in the DFT code, Au's d orbitals hold 9.60 electrons, and dxy + dx²−y² − (dxz + dyz)/2 − dz² is −0.26, with z along the axis of Vzz. These counts move charge from anions to cations, so they compare only between sites with like neighbours, and to about 0.03 electron. A positive imbalance makes Vzz more positive, but uneven p orbitals, which aren't counted, often outweigh it.", "The isomer shift is against a source in Pt, from the density at the nucleus by a straight line that is fitted to the measured shifts of 12 sites. It misses those by nearly a fifth of their range, so the shift isn't given as a value."]}, "run_times": {"this_property": ["r²SCAN+rVV10 single point with electric field gradients (12 atoms, 640 k-points): 58 s on 16 vCPUs (Intel Xeon).", "r²SCAN+rVV10 single point with electric field gradients on a coarser k-mesh as a check (12 atoms, 324 k-points): 54 s on 16 vCPUs (Intel Xeon).", "r²SCAN+rVV10 single point (12 atoms, 324 k-points): 27 s on 16 vCPUs (AMD EPYC).", "Together these used 37 vCPU-minutes."]}}